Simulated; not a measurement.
{"formula": "Bi2CdTcO6", "space_group": "R3", "property": "magnetic ground state among collinear orders", "method": {"name": "r²SCAN", "program": "dft", "known_error": "On insulators without a U in our tests, it told rightly whether a magnet has a net moment or is an antiferromagnet in 124 of 135, missed measured ordered moments by 0.4 μB on average, and gave an order to 9 of 22 that really have none. Its competing phases and elements may have used any of our builds. Put on one zero, their energies agreed within 0.13 meV per atom in nine of ten, but about one magnetic run in fifty ended in another state."}, "notes": ["The moments are spins alone, and a site's is that within a sphere whose radius is about 0.4 of its atom's shortest bond. That holds only a third to three quarters of a 4d or 5d ion's spin.", "A label such as O1 counts that element's sites, in the structure's order.", "The values with spin–orbit coupling rest on a further run, with no atom moved and the spins started along c. All the others leave it out.", "With spin–orbit coupling a gap in r²SCAN is usually too narrow, so it needn't be nearer the real one than the gap without."], "caution": "Some of these results are doubtful; see the notes after them.", "structure": {"cell": {"a": 5.817, "c": 14.337}, "sites": [["Bi", "3a", 0, 0, 0], ["Bi", "3a", 0, 0, 0.4938], ["Cd", "3a", 0, 0, 0.2244], ["Tc", "3a", 0, 0, 0.708], ["O", "9b", 0.0776, 0.339, 0.7745], ["O", "9b", 0.0909, 0.7033, 0.2811]], "relaxed_in": "r²SCAN", "starting_structure": "a calculated one from the Alexandria database"}, "values": {"magnetic_order": "antiferromagnetic", "kind_of_order_is_decided_in_this_method": true, "net_moment_μB_per_formula_unit": 0.0, "site_moments_μB": {"Tc": [1.7, -1.7], "O1": [0.07, -0.07]}, "with_spin_orbit": {"sizes_of_spin_moments_μB": {"Tc": 1.68}}, "without_it_on_the_same_k_points": {"sizes_of_spin_moments_μB": {"Tc": 1.7}}, "list_of_orders": [{"order": "the ground state's order (spins opposed in 2/3 of the Tc–Tc pairs at 5.82 Å and 2/3 at 5.84 Å)", "energy_meV_per_magnetic_atom": -12.1}, {"order": "spins opposed in 2/3 of the Tc–Tc pairs at 5.82 Å and 1/3 at 5.84 Å", "energy_meV_per_magnetic_atom": -11.3}, {"order": "spins opposed in none of the Tc–Tc pairs at 5.82 Å and all at 5.84 Å", "energy_meV_per_magnetic_atom": -2.8}, {"order": "parallel spins", "energy_meV_per_magnetic_atom": 0}]}, "ground_state": {"method": "r²SCAN", "program": "dft", "energy_above_hull_meV_per_atom": 40}, "notes_on_the_results": {"notes": ["By their coarse meshes of k-points, the list's energies can be several meV off.", "Spins are opposed in 2/3 of the Tc–Tc pairs at 5.82 Å and in 2/3 at 5.84 Å. The spins form alternating (012) layers, 4.1 Å apart.", "This is the lowest state found from five collinear starts. The list's distances and energies, per Tc, are from rougher runs with fewer k-points, on the structure relaxed from parallel spins. With the full k-points, and relaxed only where that promised a gain, this state lies 12.1 meV per Tc below parallel spins. Relaxing this order promised next to no gain, so its structure is the one to which the parallel start relaxed. The list leaves out the state without moments, which lies at +1370.", "Without a U, the gap in r²SCAN of a compound with moments on an open d shell can be several times too narrow."]}}